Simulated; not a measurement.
{"formula": "Ta2MoO6", "space_group": "P4_2/mnm", "property": "magnetic ground state among collinear orders", "method": {"name": "r²SCAN+U (U = 2.7 eV on Mo)", "program": "dft", "known_error": "On oxides and halides with a U in our tests, it told rightly whether a magnet has a net moment or is an antiferromagnet in 158 of 184, missed measured ordered moments by 0.3 μB on average, and gave an order to 10 of 11 that really have none. Its competing phases and elements may have used any of our builds. Put on one zero, their energies agreed within 0.13 meV per atom in nine of ten, but about one magnetic run in fifty ended in another state."}, "notes": ["The moments are spins alone, and a site's is that within a sphere whose radius is about 0.4 of its atom's shortest bond. That holds only a third to three quarters of a 4d or 5d ion's spin.", "The values with spin–orbit coupling rest on a further run, with no atom moved and the spins started along c. All the others leave it out.", "The gap in r²SCAN+U may be too narrow, but a U on Mo or W can also open a gap in a crystal that is really a metal."], "caution": "Some of these results are doubtful; see the notes after them.", "values": {"magnetic_order": "antiferromagnetic", "kind_of_order_is_decided_in_this_method": true, "net_moment_μB_per_formula_unit": 0.0, "site_moments_μB": {"Ta": [0.04, -0.04], "Mo": [1.29, -1.29]}, "with_spin_orbit": {"sizes_of_spin_moments_μB": {"Mo": 1.29}}, "without_it_on_the_same_k_points": {"sizes_of_spin_moments_μB": {"Mo": 1.29}}, "list_of_orders": [{"order": "the ground state's order (spins opposed in none of the Mo–Mo pairs at 4.92 Å and all at 5.64 Å)", "energy_meV_per_magnetic_atom": -14.0}, {"order": "spins opposed in half of the Mo–Mo pairs at 4.92 Å and half at 5.64 Å", "energy_meV_per_magnetic_atom": -9.2}, {"order": "spins opposed in none of the Mo–Mo pairs at 4.92 Å and half at 5.64 Å", "energy_meV_per_magnetic_atom": -7.0}, {"order": "spins opposed in all of the Mo–Mo pairs at 4.92 Å and half at 5.64 Å", "energy_meV_per_magnetic_atom": -4.7}, {"order": "parallel spins", "energy_meV_per_magnetic_atom": 0}]}, "structure": {"cell": {"a": 4.923, "c": 8.869}, "sites": [["Ta", "4e", 0, 0, 0.3238], ["Mo", "2a", 0, 0, 0], ["O", "4f", 0.3149, 0.3149, 0], ["O", "8j", 0.2848, 0.2848, 0.3221]], "relaxed_in": "r²SCAN+U (U = 2.7 eV on Mo)", "starting_structure": "a guess, made by putting other elements into another crystal's structure, and relaxing or resizing it with learned potentials"}, "ground_state": {"method": "r²SCAN+U", "program": "dft", "energy_above_hull_meV_per_atom": 80}, "notes_on_the_results": {"notes": ["By their coarse meshes of k-points, the list's energies can be several meV off.", "The lowest calculated mixture of competing phases rests on the fitted energy of Mo, with which that metal's compounds are usually off by 0.1 eV for each of its atoms, and seldom by over 0.3. Alloys and other metal-rich compounds of Mo are left out in r²SCAN+U, and one of them might lower the mixture.", "Spins are parallel out to 4.92 Å, and opposed in all of the Mo–Mo pairs at 5.64 Å and in none at 6.96 Å. The spins form alternating (001) layers, 4.4 Å apart.", "This is the lowest state found from six collinear starts. The list's distances and energies, per Mo, are from rougher runs with fewer k-points, on the structure relaxed from parallel spins. With the full k-points, and relaxed only where that promised a gain, this state lies 14.0 meV per Mo below parallel spins. Relaxing this order promised next to no gain, so its structure is the one to which the parallel start relaxed. The list leaves out the state without moments, which lies at +1077."]}}